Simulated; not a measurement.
{"formula": "BaGd2ZnO5", "space_group": "Pnma", "property": "relaxed structure and formation energy", "method": {"name": "r²SCAN", "program": "dft", "known_error": "On oxides and halides in our tests, it missed measured formation enthalpies by 0.07 eV per atom and volumes by 1% on average. Its competing phases and elements may have used any of our builds. Put on one zero, their energies agreed within 0.13 meV per atom in nine of ten, but about one magnetic run in fifty ended in another state."}, "notes": ["A learned potential took the relaxation's first steps, and DFT finished it. No distortion of lower symmetry was looked for, except any that an order of spins or orbitals brings, so the crystal may be unstable against one.", "The hull is built from a list of measured and predicted phases of these elements, in the same method. Most of those were relaxed by a learned potential and then loosely by DFT, which in a few left the potential's cell as it was.", "A label such as Gd1 counts that element's sites, in the structure's order.", "The formation energy is relative to bcc Ba, ferromagnetic hcp Gd, hcp Zn and O₂ molecules.", "Our list of phases has no other structure of this formula, so none was compared.", "The gap in r²SCAN is typically 20 to 30% too narrow, by our tests.", "r²SCAN can choose the wrong magnetic order, or give one to a crystal that really has none."], "caution": "Some of these results are doubtful; see the notes after them.", "values": {"formation_energy_eV_per_atom": -3.087, "energy_above_hull_meV_per_atom": 0, "cohesive_energy_eV_per_atom": 5.95, "band_gap_eV": 3.48, "gap_is_direct": true, "least_direct_gap_eV": 3.48, "density_g_per_cm3": 7.71, "volume_Å3_per_atom": 14.28, "magnetic_order": "antiferromagnetic", "kind_of_order_is_decided_in_this_method": false, "net_moment_μB_per_formula_unit": 0.0, "dimensions_of_bonding": 3, "is_polar": false, "nearest_neighbours_Å": {"Zn–O": 1.97, "Gd–O": 2.33, "Ba–O": 2.7}, "neighbours": {"Ba": "11 O at 2.70 to 3.30 Å and 1 Zn at 3.22 Å", "Gd1 and Gd2": "7 O at 2.33 to 2.43 Å and 1 Zn at 2.84 to 3.08 Å", "Zn": "5 O (1 at 1.97, 2 at 2.03 and 2 at 2.14 Å) and 2 Gd at 2.84 and 3.08 Å [ZnO₅ square pyramid]", "O1": "1 Zn at 1.97 Å, 2 Gd at 2.37 and 2.43 Å and 3 Ba (1 at 2.70 and 2 at 2.88 Å)", "O2 and O3": "1 Zn at 2.03 to 2.14 Å, 3 Gd at 2.33 to 2.40 Å and 2 Ba at 2.90 to 3.30 Å"}, "shortest_distances_of_other_pairs_Å": {"Gd–Gd": 3.37, "Ba–Gd": 3.54, "Ba–Ba": 3.96}, "lowest_mixture_of_other_formulas": [{"formula": "Ba5Gd8Zn4O21", "space_group": "I4/m", "share_of_atoms": 0.844, "formation_energy_eV_per_atom": -3.079, "structure_is_from": "the Materials Project"}, {"formula": "Gd2O3", "space_group": "Ia-3", "share_of_atoms": 0.111, "formation_energy_eV_per_atom": -3.722, "structure_is_from": "the Materials Project"}, {"formula": "ZnO", "space_group": "P6_3mc", "share_of_atoms": 0.044, "formation_energy_eV_per_atom": -1.636, "structure_is_from": "the Materials Project"}], "energy_above_that_mixture_meV_per_atom": -1}, "measured": ["Measured at an unlisted temperature: a = 12.497 Å, b = 5.776 Å and c = 7.160 Å (Nakamura et al., Journal of the Ceramic Society of Japan 126, 292, 2018; COD 1549362). The relaxed volume is 0.5% smaller. In the measured cell, the relaxed fractional coordinates put every atom within 0.04 Å of its measured place.", "Measured: volume 14.36 Å³/atom (diffraction).", "Measured: volume 14.34 Å³/atom (diffraction)."], "structure": {"cell": {"a": 12.468, "b": 5.768, "c": 7.15}, "sites": [["Ba", "4c", 0.0998, 0.25, 0.0764], ["Gd", "4c", 0.2075, 0.25, 0.6189], ["Gd", "4c", 0.4254, 0.25, 0.8987], ["Zn", "4c", 0.3498, 0.25, 0.3087], ["O", "4c", 0.4006, 0.25, 0.5699], ["O", "8d", 0.0654, 0.5049, 0.668], ["O", "8d", 0.2248, 0.0035, 0.3551]], "relaxed_in": "r²SCAN", "before_relaxation": {"source": "a measured one from the Crystallography Open Database", "space_group": "Pnma", "cell": {"a": 12.497, "b": 5.776, "c": 7.16}, "sites": [["Ba", "4c", 0.0994, 0.25, 0.0758], ["Gd", "4c", 0.2075, 0.25, 0.6194], ["Gd", "4c", 0.4253, 0.25, 0.898], ["Zn", "4c", 0.351, 0.25, 0.3095], ["O", "4c", 0.3993, 0.25, 0.5745], ["O", "8d", 0.0684, 0.5058, 0.6685], ["O", "8d", 0.2219, 0.0032, 0.3558]]}}, "notes_on_the_results": {"notes": ["Through its 11 O, Ba shares faces with 2 Ba, 6 Gd and 3 Zn, edges with 3 Gd and 1 Zn, and corners with 6 Ba and 5 Gd. Through its 7 O, Gd1 shares faces with 3 Ba, 1 Gd and 1 Zn, edges with 1 Ba, 3 Gd and 2 Zn, and corners with 3 Ba and 4 Gd. Through its 7 O, Gd2 shares faces with 3 Ba and 1 Gd, edges with 2 Ba, 5 Gd and 1 Zn, and corners with 2 Ba and 5 Zn. Through its 5 O, Zn shares faces with 3 Ba and 1 Gd, edges with 1 Ba and 3 Gd, and corners with 5 Gd.", "The relaxed crystal is itself among the listed phases, one from the Materials Project, and the Materials Project or the COD lists a sample in its space group.", "The magnetic order is undecided, since the lowest states are too close to rank with confidence.", "The band gap is direct, at Γ."]}, "run_times": {"relaxation_and_ground_state": ["The learned potential PET-OMat, first guess at the structure, which DFT may not use (36 atoms): 7 s on 4 vCPUs (AMD EPYC).", "r²SCAN single point, 2 runs (36 atoms, 16 k-points, spin-polarised): 36 s (light settings) and 74 s on 4 vCPUs (AMD EPYC).", "r²SCAN single point, 11 runs (spin-polarised): from 14 s (72 atoms, 8 k-points, light settings) to 80 s (36 atoms, 80 k-points) on 16 vCPUs, summing to 4.9 min.", "r²SCAN relaxation (36 atoms, 16 k-points, spin-polarised, 5 steps): 37 s on 16 vCPUs (AMD EPYC).", "r²SCAN single point, 9 runs (36 atoms, 16 k-points, spin-polarised, light settings): 36 to 50 s each on 4 vCPUs (AMD EPYC), summing to 6.9 min.", "r²SCAN single point, 34 runs (36 atoms, 16 k-points, spin-polarised, light settings): 12 to 23 s each on 16 vCPUs (AMD EPYC), summing to 9.8 min.", "r²SCAN single point with band energies, 4 runs (36 atoms, 80 k-points, spin-polarised): from 59 s (bands at 12 k-points) to 3.2 min (bands at 58 k-points) on 16 vCPUs, summing to 6.9 min.", "Together these used 6.5 vCPU-hours."]}}